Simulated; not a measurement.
{"formula": "Li3YPu2Te6", "space_group": "C2/m", "property": "relaxed structure and formation energy", "method": {"name": "r²SCAN+rVV10", "program": "dft", "known_error": "On compounds of Pa to Cm in our tests, with or without rVV10, it missed over 50 measured formation enthalpies by 0.07 to 0.08 eV per atom and 147 volumes by 2.2% on average."}, "notes": ["A learned potential took the relaxation's first steps, and DFT finished it. No distortion of lower symmetry was looked for, except any that an order of spins or orbitals brings, so the crystal may be unstable against one.", "The values with spin–orbit coupling rest on a further run, with no atom moved and the spins started along c. All the others leave it out. With Pa to Cm we haven't tested the coupling's effect on the formation energy against measurement, and it can differ much between functionals and between programs.", "The hull is built from a list of measured and predicted phases of these elements, in the same method. Most of those were relaxed by a learned potential and then loosely by DFT, which in a few left the potential's cell as it was.", "In our tests the cohesive energies of 22 transition metals missed by 0.4 eV per atom on average, and a compound carries its elements' errors in proportion.", "In our tests the cohesive energies of Th to Cm missed by up to 1 eV per atom.", "The density takes Pu's mass number as 244.", "A label such as Li1 counts that element's sites, in the structure's order.", "The formation energy is relative to bcc Li, hcp Y (ferromagnetic in r²SCAN+rVV10, unlike the real metal; the moments lower that metal by about 40 meV per Y atom), distorted δ-Pu (not its usual form, antiferromagnetic in r²SCAN+rVV10, unlike the real metal) and trigonal Te.", "Our list of phases has no other structure of this formula, so none was compared.", "A partly filled 5f shell has several states in r²SCAN, and a calculation can end in one that is up to 0.1 eV per atom above the lowest, with another gap and another ranking of the magnetic orders.", "The moments on plutonium are the spins alone, without the orbital moment, which opposes the spin and is usually as large or larger. The real moments on plutonium, and their order, may be quite different, or they may vanish. With five 5f electrons plutonium's real moment is about 1 μB at most, and with six it is zero, so a larger spin here doesn't mean a larger real moment.", "Plutonium has no stable isotope, so this crystal is radioactive.", "Its gap is called direct or indirect in the zone of the magnetic cell, which is twice as large as the crystal's primitive cell and folds its bands.", "With moments on an open 5f shell, the gap in r²SCAN+rVV10 was typically one to two thirds of HSE06's in our tests, both without spin–orbit coupling, which may narrow them.", "r²SCAN+rVV10 can choose the wrong magnetic order, or give one to a crystal that really has none."], "caution": "Some of these results are doubtful; see the notes after them.", "values": {"formation_energy_eV_per_atom": -1.39, "energy_above_hull_meV_per_atom": 5, "cohesive_energy_eV_per_atom": 4.03, "band_gap_eV": 0.6, "gap_is_direct": false, "least_direct_gap_eV": 0.62, "density_g_per_cm3": 6.44, "volume_Å3_per_atom": 29.27, "magnetic_order": "antiferromagnetic", "kind_of_order_is_decided_in_this_method": false, "net_moment_μB_per_formula_unit": 0.0, "formation_energy_with_spin_orbit_eV_per_atom": -1.369, "band_gap_with_spin_orbit_eV": 0.58, "dimensions_of_bonding": 3, "is_polar": false, "nearest_neighbours_Å": {"Li–Te": 3.02, "Y–Te": 3.08, "Pu–Te": 3.13}, "neighbours": {"Li1": "6 Te (4 at 3.04 and 2 at 3.08 Å) [LiTe₆ octahedron, angles 87 to 93°]", "Li2": "6 Te (2 at 3.02, 2 at 3.04 and 2 at 3.09 Å) [LiTe₆ octahedron]", "Y": "6 Te at 3.08 Å [YTe₆ octahedron]", "Pu": "6 Te (4 at 3.13 and 2 at 3.14 Å) [PuTe₆ octahedron]", "Te1": "3 Li (2 at 3.04 and 1 at 3.08 Å), 1 Y at 3.08 Å and 2 Pu at 3.13 Å", "Te2": "3 Li (1 at 3.02, 1 at 3.04 and 1 at 3.09 Å), 1 Y at 3.08 Å and 2 Pu at 3.13 and 3.14 Å"}, "lowest_mixture_of_other_formulas": [{"formula": "Pu2Te3", "space_group": "Pnma", "share_of_atoms": 0.417, "formation_energy_eV_per_atom": -1.416, "structure_is_by_analogy": true}, {"formula": "LiYTe2", "space_group": "R-3m", "share_of_atoms": 0.333, "formation_energy_eV_per_atom": -1.532, "structure_is_by_analogy": true}, {"formula": "Li2Te", "space_group": "Fm-3m", "share_of_atoms": 0.25, "formation_energy_eV_per_atom": -1.178, "structure_is_from": "the Materials Project"}], "energy_above_that_mixture_meV_per_atom": 5}, "structure": {"cell": {"a": 7.645, "b": 13.158, "c": 7.419, "beta": 109.71}, "sites": [["Li", "2a", 0, 0, 0], ["Li", "4g", 0, 0.3339, 0], ["Y", "2d", 0, 0.5, 0.5], ["Pu", "4h", 0, 0.1669, 0.5], ["Te", "4i", 0.2566, 0, 0.7567], ["Te", "8j", 0.2512, 0.1641, 0.242]], "relaxed_in": "r²SCAN+rVV10", "before_relaxation": {"source": "a calculated one from the Alexandria database", "space_group": "C2/m", "cell": {"a": 7.592, "b": 13.145, "c": 7.463, "beta": 109.79}, "sites": [["Li", "2a", 0, 0, 0], ["Li", "4g", 0, 0.3338, 0], ["Y", "2d", 0, 0.5, 0.5], ["Pu", "4h", 0, 0.1668, 0.5], ["Te", "4i", 0.2546, 0, 0.7572], ["Te", "8j", 0.2488, 0.1655, 0.2428]]}}, "notes_on_the_results": {"notes": ["The lowest orders lie so close that the rougher and the final runs rank them differently, so the kind of order isn't decided.", "Through its 6 Te, each Li shares edges with 6 Li, 2 Y and 4 Pu, and corners with 2 Y and 4 Pu. Through its 6 Te, Y shares edges with 6 Li and 6 Pu, and corners with 6 Li. Through its 6 Te, Pu shares edges with 6 Li, 3 Y and 3 Pu, and corners with 6 Li.", "In its magnetic order, a distortion strains the crystal by up to 0.3%, which is averaged out in the structure that is given.", "Spin–orbit coupling changes the gap by at most a third, and on average narrows the direct gaps by under a third of the least one, so the bands are taken not to be inverted by it. Its band edges weren't searched for again with spin–orbit coupling, so its gap with that may be too wide."]}, "run_times": {"relaxation_and_ground_state": ["The learned potential PET-OMat, first guess at the structure, which DFT may not use (12 atoms): 6 s on 4 vCPUs (AMD EPYC).", "r²SCAN+rVV10 single point, 5 runs (12 atoms, spin-polarised): from 1.9 min (36 k-points, light settings) to 10 min (3×3×3 k-mesh) on 4 vCPUs (Intel Xeon), summing to 22 min.", "r²SCAN+rVV10 single point, 17 runs (spin-polarised): from 29 s (24 atoms, 18 k-points, light settings) to 36 min (24 atoms, 72 k-points) on 16 vCPUs, summing to 60 min.", "r²SCAN+rVV10 relaxation, 2 runs (spin-polarised): 2.2 min (24 atoms, 32 k-points, 5 steps) and 5.2 min (12 atoms, 4×4×4 k-mesh, 6 steps) on 16 vCPUs.", "r²SCAN+rVV10 relaxation (24 atoms, 32 k-points, spin-polarised, 4 steps): 24 min on 32 vCPUs (Intel Xeon).", "r²SCAN+rVV10 relaxation, with its SCF unconverged (24 atoms, 32 k-points, spin-polarised): 2.1 min on 16 vCPUs (AMD EPYC).", "r²SCAN+rVV10 single point with band energies, 3 runs (24 atoms, spin-polarised): from 8.2 min (18 k-points, bands at 13 k-points) to 48 min (72 k-points, bands at 116 k-points) on 16 vCPUs, summing to 73 min.", "r²SCAN+rVV10+SOC single point with band energies (24 atoms, 18 k-points, bands at 13 k-points): 30 min on 16 vCPUs (Intel Xeon).", "Together these used 60 vCPU-hours."]}}